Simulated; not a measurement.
{"formula": "KVO(SO4)2", "space_group": "P2_12_12_1", "property": "Bader charges", "method": {"name": "r²SCAN, with Bader's analysis of the density", "program": "our DFT code", "known_error": "In our tests on over 100 crystals, our DFT code's and VASP's mean charges of an element differed by 0.01 e in the median, and by about 0.3 e at most, in perchlorates, where our DFT code's match a calculation with all the electrons."}, "notes": ["Sites are numbered by element in the order of the structure's list, and are given only where an element's atoms differ by 0.05 e or more.", "A Bader charge is not an oxidation state: in a salt it's usually smaller, and in an alloy it also counts how the atoms share the space.", "Our own script averages the atoms' charges, and gives any maximum of the density on a bond between two like atoms of a non-metal or metalloid to those atoms.", "The remaining notes are on the crystal's structure and ground state.", "The gap in r²SCAN is typically 20 to 30% too narrow, by our tests."], "caution": "The crystal's structure or ground state is in some doubt; see the notes after the results.", "values": {"mean_charges_e": {"K": 0.92, "V": 2.34, "S": 4.07, "O": -1.27}, "charges_of_unlike_sites_e": {"O1": -1.3, "O2": -1.31, "O3": -1.34, "O4": -1.28, "O5": -0.6, "O6": -1.39, "O7": -1.4, "O8": -1.4, "O9": -1.39}, "mean_basin_volumes_Å3": {"K": 21.0, "V": 6.6, "S": 3.6, "O": 15.8}}, "structure": {"cell": {"a": 4.942, "b": 8.849, "c": 16.309}, "sites": [["K", "4a", 0.2721, 0.0795, 0.0535], ["V", "4a", 0.2427, 0.8412, 0.8041], ["S", "4a", 0.2513, 0.241, 0.8085], ["S", "4a", 0.2401, 0.623, 0.0737], ["O", "4a", -0.0388, 0.1537, 0.2294], ["O", "4a", 0.03, 0.0803, 0.3884], ["O", "4a", -0.0158, 0.3214, 0.7948], ["O", "4a", 0.0587, 0.4198, 0.6418], ["O", "4a", 0.2403, 0.6731, 0.8312], ["O", "4a", 0.2565, 0.7815, 0.0569], ["O", "4a", 0.2972, 0.2368, 0.8959], ["O", "4a", 0.2558, 0.0981, 0.7653], ["O", "4a", 0.2164, 0.4806, 0.5067]], "relaxed_in": "r²SCAN", "starting_structure": "a measured one from the Crystallography Open Database"}, "ground_state": {"method": "r²SCAN", "program": "our DFT code", "energy_above_hull_meV_per_atom": 0, "magnetic_order": "none"}, "notes_on_the_results": {"notes": ["The remaining notes are on the crystal's structure and ground state.", "The crystal's relaxation moved far from the starting structure."]}, "run_times": {"this_property": ["Our DFT code, r²SCAN single point with Bader charges (52 atoms, 60 k-points): 59 s on 16 vCPUs (AMD EPYC)."]}}